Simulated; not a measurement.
{"formula": "V4FeRh", "space_group": "P4/mmm", "property": "plasma frequency and Fermi velocity", "method": {"name": "r²SCAN", "program": "The DFT code and BoltzTraP2 26.3.1", "known_error": "In our tests on 28 metals, its plasma frequencies missed the measured ones by 13% in the median and were mostly too high, most of all in the magnets Fe and FeSn, at 1.7 and 2.6 times the measured."}, "notes": ["BoltzTraP2 interpolated the bands from 4140 irreducible k-points. The sums over the Fermi surface are at 300 K, without spin–orbit coupling. The plasma frequency is Drude's, unscreened. All electrons are taken to have one mean free path λ, which isn't calculated. Correlations that make electrons heavier are left out.", "These are the figures of the magnetic order that is given, and can change much with that order.", "The remaining notes are on the crystal's structure and ground state.", "r²SCAN puts the magnetic metals Cr, Fe and Co too low in energy beside many of their compounds, so one that has been made can seem unstable, most of all where that element is among its competing phases.", "r²SCAN can give a metal moments that are too large, or that the real one lacks, and can choose the wrong order."], "structure": {"cell": {"a": 2.97, "c": 8.973}, "sites": [["V", "2g", 0, 0, 0.3257], ["V", "2h", 0.5, 0.5, 0.1614], ["Fe", "1a", 0, 0, 0], ["Rh", "1d", 0.5, 0.5, 0.5]], "relaxed_in": "r²SCAN", "starting_structure": "a calculated one from the Alexandria database"}, "values": {"plasma_frequency_eV": 3.44, "rms_fermi_velocity_1e5_m_per_s": 2.81, "resistivity_times_mean_free_path_1e-16_ohm_m2": 13.6, "lowest_plasma_frequency_eV": 2.9, "highest_plasma_frequency_eV": 3.68, "resistivity_times_mean_free_path_along_best_axis_1e-16_ohm_m2": 11.3, "resistivity_times_mean_free_path_along_worst_axis_1e-16_ohm_m2": 22.9, "spin_polarisation_of_current_percent": 7}, "ground_state": {"method": "r²SCAN", "program": "dft", "energy_above_hull_meV_per_atom": 71, "magnetic_order": "ferrimagnetic"}, "notes_on_the_results": {"notes": ["The plasma frequency is 3.68 eV in the ab plane and 2.90 along c, with a root mean square of 3.44.", "The resistivity times λ is 11.3 × 10⁻¹⁶ Ω m² in the ab plane and 22.9 along c, with a harmonic mean of 13.6.", "The mean plasma frequency is 2.51 eV for the majority spin and 2.35 eV for the minority spin, which add in squares. In these sums the two spins have 0.53 and 0.23 states per eV and atom, with root-mean-square velocities of 2.45 and 3.50 × 10⁵ m/s. With one relaxation time, the current's spin polarisation is 7%, in favour of the majority spin."]}, "run_times": {"this_property": ["r²SCAN single point with band energies (6 atoms, 1,152 k-points, bands at 105 k-points, spin-polarised): 46 s on 4 vCPUs (Intel Xeon).", "r²SCAN single point with band energies, 13 runs (6 atoms, 1,152 k-points, spin-polarised): from 10 s (bands at 748 k-points) to 30 s (bands at 828 k-points) on 16 vCPUs, summing to 3.5 min.", "BoltzTraP2, band interpolation and Boltzmann transport, 4 runs (6 atoms): from 5 s (12 bands, 105 irreducible k-points) to 18 s (13 bands, 1,496 irreducible k-points) on 4 vCPUs (AMD EPYC), summing to 37 s.", "BoltzTraP2, band interpolation and Boltzmann transport (6 atoms, 13 bands, 4,140 irreducible k-points): 77 s on 32 vCPUs (Intel Xeon).", "Together these used 1.7 vCPU-hours."]}}